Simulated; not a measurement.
{"formula": "Zn5TeSe4", "space_group": "I-4m2", "property": "point defect", "of": {"defect": "Se vacancy", "site": ["Se", "4f", 0, 0.5, 0.6451]}, "method": {"name": "r²SCAN supercell at one k-point, searched from several starting structures in PBEsol, corrected for its size, and set against HSE06's band edges", "program": "VASP 6.6.1, with our DFT code for the band edges and the permittivity, and pydefect 0.10.1 for the correction", "known_error": "Seven anion vacancies' levels were 0.6 eV from measured ones on average; formation energies were 0.5 eV off for Schottky and Frenkel pairs, nearly all in halides, and a like calculation of neutral oxygen vacancies was 0.8 eV off."}, "notes": ["The remaining notes are on the crystal's structure and ground state.", "The gap in r²SCAN is typically 20 to 30% too narrow, by our tests.", "With spin–orbit coupling a gap in r²SCAN is usually too narrow, so it needn't be nearer the real one than the gap without."], "caution": "Some of these results are doubtful; see the notes after them.", "structure": {"cell": {"a": 4.078, "c": 28.681}, "sites": [["Zn", "2a", 0, 0, 0], ["Zn", "4e", 0, 0, 0.1937], ["Zn", "4e", 0, 0, 0.4033], ["Te", "2c", 0, 0.5, 0.25], ["Se", "4f", 0, 0.5, 0.0483], ["Se", "4f", 0, 0.5, 0.6451]], "relaxed_in": "r²SCAN", "starting_structure": "a calculated one from the Materials Project"}, "values": {"host_band_gap_eV": 2.07, "stable_charges": [2, 0], "further_charges_may_be_stable": true, "transition_levels": [{"charges": "+2/0", "above_valence_band_eV": 1.06, "below_conduction_band_eV": 1.01}], "formation_energy_with_fermi_level_at_valence_band_top_eV": {"+2": 0.01, "0": 2.12}, "formation_energy_with_fermi_level_in_mid_gap_eV": 2.08, "growth_for_these_energies": {"favours_the_defect": "most", "chemical_potentials_from_elements_at_0_K_eV": {"Se": -1.7}, "in_equilibrium_with": ["the phases into which the crystal would decompose, in its place", "elemental Zn", "solid ZnSe from the Materials Project"]}, "opposite_growth": {"chemical_potentials_from_elements_at_0_K_eV": {"Se": -0.56}, "in_equilibrium_with": ["the phases into which the crystal would decompose, in its place", "elemental Te", "solid ZnSe from the Materials Project", "solid ZnTe from the Materials Project"], "adds_to_formation_energy_eV": 1.14}}, "ground_state": {"method": "r²SCAN", "program": "our DFT code", "energy_above_hull_meV_per_atom": 15, "magnetic_order": "none"}, "notes_on_the_results": {"notes": ["Charges from +2 to 0 were calculated, in a supercell of 90 atoms whose images lie 12.2 Å apart. There, at one mean-value k-point, away from Γ, VASP relaxed eight defect structures with PBEsol, and then, with r²SCAN, the best at each charge that the defect held. A relaxation stops, often at its first step in the second functional, once it is predicted to gain under 4 meV more in the first or 8 meV in the second, and that gain is counted. One that runs out of steps may have up to 50 meV left. The size correction (after Kumagai and Oba) uses a static permittivity of 9.7 to 9.8 by axis. Of two sites it is on the one that is lowest at a charge of +2, by 0.08 eV in PBEsol. Its other charges were started only there, and on another site its levels may differ.", "Aligned by the mean electrostatic potential, HSE06's valence-band top lies 0.29 eV below r²SCAN's, and its conduction-band bottom 0.21 eV above r²SCAN's, whose gap is 1.57 eV with the supercell's settings. These values leave out spin–orbit coupling, which narrows the ground state's gap by 0.21 eV. Unless it is said below, a deep level stays put while those edges move, so its depth changes by that edge's shift.", "The level (+2/0) takes more than one electron at once (negative U), and there the charge +1 lies 0.47 eV higher with its electron self-trapped (and its self-interaction taken out).", "At a charge of +2, its 4 nearest Zn (at first 2.47 Å away) move about 0.65 Å outwards. At a charge of 0, its 4 nearest Zn (at first 2.47 Å away) move by up to 0.6 Å outwards and 0.7 Å inwards.", "These energies put the crystal 15 meV per atom above its competing phases of other formulas, which is within the functional's error, so it is taken as level with them, which narrows the chemical potentials' range or fixes them.", "The following capture's numbers are only for information, and aren't settled, since one of its two states is never stable. At a charge of +1 the defect can capture a hole from the valence-band top, which frees 1.52 eV. The atoms then move, by 8.8 amu^½ Å in mass-weighted distance, and give 0.99 eV to phonons, so the emission peaks at 0.54 eV. Of that relaxation, 0.07 eV is the correction for the cell's size, mostly for the ions' polarisation beyond it. The motion and its forces are only those within the cell. By the forces that set off that motion, the phonons' mean energy is 13 meV, and so the Huang–Rhys factor is 74. That makes the band 0.27 eV wide at half its height in the cold, and 0.54 eV at 300 K. The two states' parabolas cross 0.07 eV up, which is the classical barrier to capture without light. Any error in HSE06's gap passes into these energies. This capture is at the level (+2/+1), 1.52 eV above the valence-band top and 0.55 eV below the conduction-band bottom. That isn't among the levels above, since the state at a charge of +1 misses being stable by 0.47 eV where it comes nearest. In that state the electron traps itself. 36% of its orbital is on one Zn, with 16% in all on two Te and 8% on one Se nearby. The Zn's bond to Se, of 2.37 Å, lengthens by 0.14 Å, and its 2 bonds to Te, of 2.51 Å, lengthen by 0.14 Å. The Zn moves 0.94 Å relative to those neighbours.", "No run was made at a negative charge, since the search stops where PBEsol shows no level of the defect's own for more electrons, so such a state isn't ruled out.", "A separate search, for the crystal's doping limits, found this defect lower, with a formation energy at the valence-band top of 5.92 eV at a charge of −2, though perhaps on another site. So a stable charge or a level may be missing or wrong here.", "With the Fermi level at the valence-band top, the formation energy is 1.53 eV at a charge of +1. By these runs that charge is never stable."]}, "run_times": {"this_property": ["Our DFT code, r²SCAN single point (10 atoms, 49 k-points): 7 s on 4 vCPUs (Intel Xeon 6975P-C).", "Our DFT code, HSE06 single point (10 atoms, 49 k-points): 40 s on 16 vCPUs (Intel Xeon).", "Our DFT code, r²SCAN single point with band energies (10 atoms, 81 k-points, bands at 4 k-points): 9 s on 4 vCPUs (Intel Xeon 6975P-C).", "Our DFT code, r²SCAN DFPT Γ-point phonons, permittivity and Born charges with their ground state (10 atoms, 81 k-points, 392-point k-mesh for the density and further k-points of its own for the field's response): 68 s on 16 vCPUs (AMD EPYC).", "pydefect, finite-size charge corrections, 11 runs: 2 to 6 s each on 4 vCPUs, summing to 37 s.", "Its runs, timed or not, include those on the perfect crystal, and any on an element, but not those behind its hull of competing phases."]}}